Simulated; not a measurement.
{"formula": "Ni2PdSe4", "space_group": "Fd-3m", "property": "magnetic moments under pressure", "method": {"name": "r²SCAN, from cells of slightly less and more volume with the shape and atoms relaxed, at 0 K", "program": "dft", "known_error": "In our tests of r²SCAN on three strongly magnetic metals, the net moment's fall with pressure was within 12% of the measured one in two of them, but three times too small in YFe₂, and in 29 crystals whose d ln m/d ln V was 1 or more, another meta-GGA found no magnetic order in half, and typically differed by a factor of two in the rest."}, "caution": "The crystal's structure or ground state is in some doubt; see the notes after the results.", "structure": {"origin_choice": 2, "cell": {"a": 10.153}, "sites": [["Ni", "16c", 0, 0, 0], ["Pd", "8b", 0.375, 0.375, 0.375], ["Se", "32e", 0.2361, 0.2361, 0.2361]], "relaxed_in": "r²SCAN", "starting_structure": "a calculated one from the Alexandria database"}, "values": {"log_moment_slope_with_log_volume": 8.15, "hydrostatic_bulk_modulus_GPa": 99.1}, "ground_state": {"method": "r²SCAN", "program": "dft", "energy_above_hull_meV_per_atom": 13, "magnetic_order": "ferromagnetic"}, "notes_on_the_results": {"notes": ["With 2% less and more volume (steps of 0.02 in ln V), and the shape and atoms relaxed, in the same magnetic order, the pressure changes by +2.08 and −1.88 GPa, which is a bulk modulus of 99.1 GPa.", "The integral of the spin density's size, which is 0.11 μB per atom, changes by −17.52% when squeezed and by +15.07% when stretched, so d ln m/d ln V is 8.15. The net moment changes by −0.057 and +0.037 μB per formula unit.", "The remaining notes are on the crystal's structure and ground state.", "DFT often gives a metal weak moments that the real one lacks, so this one's may not be real."]}, "run_times": {"this_property": ["r²SCAN relaxation in a fixed cell, 3 runs (14 atoms, 7×7×7 k-mesh, spin-polarised): from 15 s to 19 s (both of those: 2 steps) on 16 vCPUs (AMD EPYC), summing to 52 s."]}}